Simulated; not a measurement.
{"formula": "Pd8Au2S", "space_group": "P-1", "property": "Bader charges", "method": {"name": "r²SCAN, with Bader's analysis of the density", "program": "our DFT code", "known_error": "In our tests on over 100 crystals, our DFT code's and VASP's mean charges of an element differed by 0.01 e in the median, and by about 0.3 e at most, in perchlorates, where our DFT code's match a calculation with all the electrons."}, "notes": ["Sites are numbered by element in the order of the structure's list, and are given only where an element's atoms differ by 0.05 e or more.", "A Bader charge is not an oxidation state: in a salt it's usually smaller, and in an alloy it also counts how the atoms share the space.", "Our own script averages the atoms' charges, and gives any maximum of the density on a bond between two like atoms of a non-metal or metalloid to those atoms.", "Electrons between the atoms, as in an electride, count as an atom's unless the density has a maximum there.", "The values leave out spin–orbit coupling."], "structure": {"cell": {"a": 4.945, "b": 5.523, "c": 7.599, "alpha": 109.53, "beta": 91.05, "gamma": 115.83}, "sites": [["Pd", "2i", 0.0313, 0.431, 0.1679], ["Pd", "2i", 0.17, 0.0094, 0.2771], ["Pd", "2i", 0.2372, 0.7965, 0.5487], ["Pd", "2i", 0.4678, 0.2114, 0.9421], ["Au", "2i", 0.3705, 0.3977, 0.6507], ["S", "1a", 0, 0, 0]], "relaxed_in": "r²SCAN", "starting_structure": "a calculated one from the Alexandria database"}, "values": {"mean_charges_e": {"Pd": 0.06, "Au": -0.17, "S": -0.14}, "charges_of_unlike_sites_e": {"Pd1": 0.06, "Pd2": 0.1, "Pd3": -0.01, "Pd4": 0.08}, "mean_basin_volumes_Å3": {"Pd": 15.6, "Au": 18.2, "S": 11.6}}, "ground_state": {"method": "r²SCAN", "program": "our DFT code", "energy_above_hull_meV_per_atom": 17, "magnetic_order": "none"}, "run_times": {"this_property": ["Our DFT code, r²SCAN single point with Bader charges (11 atoms, 540 k-points): 51 s on 16 vCPUs (Intel Xeon)."]}}